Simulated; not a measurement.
{"title": "Diffusion of Au through Nb₂N, by Nb vacancies", "series": ["Au in conducting nitrides, on a metal's site", "Guests in Nb₂N, on the Nb site"], "method": "Plane-wave PAW DFT in our DFT code, in a neutral periodic cell of the ideal crystal, of fixed size, at 0 K, with no zero-point energy or spin–orbit coupling. The learned potential PET-OMat-S 1.0 proposed starting structures, and gives none of the values. r²SCAN relaxed them with quicker settings: a 2×2×2 k-mesh, a smearing of 0.2 eV, coarser grids, larger cores for a host's late metals, and plane waves that fade out around 390 eV. r²SCAN's energies are single points at those structures, on a 6×6×6 mesh (interpolated from a coarser one) with that cutoff at 510 eV and a search for lower electronic and magnetic states, and are extrapolated from a smearing of 0.1 eV to none. PBEsol, RPBE and optB86b-vdW gave single points on the coarse mesh, with spin only where r²SCAN has moments and with those structures stretched to each one's own lattice, and take r²SCAN's correction for the mesh.", "search": "The potential found 27 forms and tried 118 paths between them. r²SCAN then made 21 relaxations, screened the saddles that could matter by single points, and made 23 climbing-image elastic bands, from bent starts. No saddle's vibrations were calculated. The search allows one vacancy, within 5.5 Å of the guest, and at most one host atom on a wrong site, so it leaves out clusters of vacancies. This is diffusion through the perfect lattice, while in a real film grain boundaries are often much faster.", "definitions": "The migration barrier is the highest saddle of the lowest path found on which the guest can travel without end, over the defect's lowest form. The pair has to travel as a whole, so the vacancy must also get round the guest, or leave it and come back. A binding energy is positive where the two attract. The activation energies are the highest saddle over the lone guest on its site, with and without the cost of making the vacancy, and hold at low temperature while few guests are paired. But where a vacancy costs less than the binding energy, most guests on these sites are paired in equilibrium, so the one with equilibrium vacancies counts from the pair, and equals the migration barrier. Clusters aren't allowed for. A guest that prefers another sort of site has to pay that difference too. A removed host atom goes to a reservoir at either of two limits. Each is where the host meets that pure element (body-centred cubic Nb; N₂ gas) or, if that comes first, where the other element's vacancies cost nothing. Each method has its own limits, which are named as in r²SCAN. These are outer bounds, which ignore antisites, the host's other compounds and any that the guest would form. A relaxation volume is by how much the defect would swell the crystal at a fixed shape (which the bulk modulus also assumes), and directions are on the conventional cell's three axes.", "known_errors": "Against measurements, the main method's activation energies with equilibrium vacancies, taken at a pure element's chemical potential or midway between the two and not at these records' narrower limits, were 51% off on average (2.25 eV, and at worst 101% too high, for Mo in MoSi₂) for 10 cases in TiC, ZrC, NbC, NiAl, MoSi₂, TiSi₂, CoSi₂ and TiN, and 9 were too high. That misses our mark for the values. The other functionals erred alike. The cell's size and the search's limits explain a part. The rest, which wasn't tested, is probably that real samples are off stoichiometry, and diffuse by clusters of defects or along boundaries. So diffusion in a real film may be many decades faster. The barrier wasn't checked apart from the other terms. In tests, a final mesh 1.6 times as dense moved 9 barriers by 0.01 eV on average (0.4% of their size, and 0.03 eV at most), and 21 vacancies' formation energies by 0.03 eV on average (1.4% of their size, and 0.13 eV at most). Cells of twice the size moved 14 barriers by 0.09 eV on average (3.0% of their size, and 0.39 eV at most), and 12 vacancies' formation energies by 0.07 eV on average (2.3% of their size, and 0.29 eV at most). VASP in our DFT code's place moved 7 barriers by 0.01 eV on average (0.3% of their size, and 0.02 eV at most), and 4 vacancies' formation energies by 0.01 eV on average (0.3% of their size, and 0.02 eV at most). The search can miss a lower path or form. Of 53 routes that a test searched again, twice as hard and with other potentials, 4 ended with a saddle or a resting form over 0.1 eV lower, and 2 with one that much higher, by up to 23% of the barrier. Binding energies are less sure in proportion. The denser mesh moved 7 of them by 0.03 eV on average (9% of their size, and 0.06 eV at most), and the larger cells moved 10 by 0.04 eV (10%, and 0.14 eV at most).", "host": {"name": "Nb₂N", "structure": "ε-Fe₂N type, a hexagonal metal with half its octahedral holes filled", "space_group": "P-31m (162)", "r²SCAN lattice constants, Å": [5.304, 5.304, 4.977], "r²SCAN bulk modulus, GPa": 270, "supercell": "108 sites, at least 11.72 Å from their images", "formation energy, eV per atom": {"r²SCAN": -1.05, "PBEsol": -1.07, "RPBE": -0.81, "optB86b-vdW": -1.05}, "r²SCAN mean Bader charges, e": {"Nb": 0.89, "N": -1.78}, "r²SCAN chemical potentials, in eV from the pure elements'": {"Nb-rich": {"Nb": 0.0, "N": -3.15}, "N-rich": {"Nb": -1.58, "N": 0.0}}}, "values": {"migration barrier, eV": {"r²SCAN": 3.5, "PBEsol": 3.48, "RPBE": 3.32, "optB86b-vdW": 3.43}, "vacancy's formation energy, eV": {"against pure Nb": {"r²SCAN": 2.93, "PBEsol": 3.18, "RPBE": 2.66, "optB86b-vdW": 3.1}, "Nb-rich": {"r²SCAN": 2.93, "PBEsol": 3.18, "RPBE": 2.66, "optB86b-vdW": 3.1}, "N-rich": {"r²SCAN": 1.35, "PBEsol": 1.58, "RPBE": 1.44, "optB86b-vdW": 1.52}}, "activation energy with equilibrium vacancies, eV": {"Nb-rich": {"r²SCAN": 5.84, "PBEsol": 6.11, "RPBE": 5.41, "optB86b-vdW": 5.93}, "N-rich": {"r²SCAN": 4.26, "PBEsol": 4.5, "RPBE": 4.19, "optB86b-vdW": 4.36}}, "binding energy of the lowest pair, eV": {"r²SCAN": 0.59, "PBEsol": 0.55, "RPBE": 0.57, "optB86b-vdW": 0.59}, "activation energy at a fixed concentration of vacancies, eV": {"r²SCAN": 2.91, "PBEsol": 2.93, "RPBE": 2.75, "optB86b-vdW": 2.84}, "r²SCAN binding energy of a pair 5.31 Å apart, partly with the quicker settings, eV": -0.02, "the path's highest hop that moves the guest": {"in which": "the guest moves 2.58 Å", "its top over the lowest pair, eV": {"r²SCAN": 0.78, "PBEsol": 0.81, "RPBE": 0.73, "optB86b-vdW": 0.82}}, "directions": "That barrier is for travel within the (0 0 1) plane or any equivalent. A vacancy that goes further than 5.5 Å from the guest wasn't tried, and might open more directions at that barrier.", "migration barrier in all three dimensions (an upper bound), eV": {"r²SCAN": 3.77, "PBEsol": 3.65, "RPBE": 3.56, "optB86b-vdW": 3.62}, "agreement": "r²SCAN, PBEsol, RPBE and optB86b-vdW put the migration barrier from 3.32 to 3.50 eV, a spread of 5% of r²SCAN's value."}, "rates": {"about": "Each is log₁₀ of a rate in s⁻¹, as ν exp(−E/kT) with that functional's energy. ν is 4.3 THz, the frequency in a sine-shaped well of the limiting hop's r²SCAN height, length and mass. That leaves out the entropy and the number of equivalent hops, which can add two or more decades, and an error of 0.1 eV is 0.75 decades at 400 °C.", "one pair's passages over the highest saddle": {"100 °C": {"r²SCAN": -34.7, "PBEsol": -34.3, "RPBE": -32.3, "optB86b-vdW": -33.7}, "400 °C": {"r²SCAN": -13.6, "PBEsol": -13.4, "RPBE": -12.3, "optB86b-vdW": -13.0}, "800 °C": {"r²SCAN": -3.8, "PBEsol": -3.7, "RPBE": -3.0, "optB86b-vdW": -3.5}}}, "the lowest form, in r²SCAN": {"form": "The guest is on a site of Nb, 0.68 Å from its centre. Empty site: Nb (2.4 Å from the guest).", "guest's nearest atoms' distances, Å": {"N": [2.4, 2.6, 2.6], "Nb": [2.75, 2.75, 2.8, 2.8, 3.06, 3.06]}, "guest's Bader charge, e": -0.64, "guest's Bader volume, Å³": 21.7, "guest's moment, μB": 0.0, "relaxation volume, Å³": -1.7, "atoms around the guest (x y z from it, Å)": "N -1.13 1.96 0.78; N -1.11 -1.31 -1.95; N 1.69 0.31 -1.95; Nb 0.70 1.82 1.94; Nb -1.93 0.30 1.94; Nb 2.44 -1.23 -0.59; Nb -0.15 -2.73 -0.59; Nb 2.43 1.76 -0.58; Nb -2.74 -1.22 -0.58; N 1.61 -2.79 0.62; Nb 0.70 -1.22 -3.05; Nb -0.18 3.33 -0.56; Nb -2.79 1.82 -0.56"}, "the highest saddle, in r²SCAN": {"on a hop in which": "an atom of Nb moves 2.91 Å", "that atom's nearest atoms' distances, Å": {"N": [1.99, 2.5, 2.58]}, "guest's nearest atoms' distances, Å": {"N": [2.39, 2.42, 2.66], "Nb": [2.72, 2.8, 2.81, 2.88, 2.92, 2.94, 3.1]}, "guest's Bader charge, e": -0.9, "guest's Bader volume, Å³": 20.9, "guest's moment, μB": 0.0, "relaxation volume, Å³": 1.7, "atoms around the guest (x y z from it, Å)": "N -0.94 1.90 1.10; N -0.94 -1.48 -1.66; N 1.88 0.13 -1.88; Nb 2.72 0.05 -0.07; Nb 0.97 -1.41 2.22; Nb -1.74 0.21 2.20; Nb 0.04 -2.86 -0.32; Nb 0.86 1.68 2.22; Nb -2.58 -1.37 -0.29; Nb -2.58 1.70 -0.25; Nb 0.07 3.20 -0.30; Nb 0.88 -1.37 -2.81; Nb -1.71 0.11 -2.82; Nb 0.92 1.70 -2.77"}, "path": {"about": "Energies here are r²SCAN's with the quicker settings, over form A, which is the lowest with the final ones. These hops can be repeated without end, and each round advances the guest by 2.65 Å along [1 0 0] on average.", "forms": {"A": {"energy, eV": 0.0, "form": "The guest is on a site of Nb, 0.68 Å from its centre. Empty site: Nb (2.4 Å from the guest)."}, "B": {"energy, eV": 0.33, "form": "The guest lies off the sites, 1.58 Å from the nearest. Empty sites: Nb (1.6 Å from the guest), Nb (1.6 Å from the guest)."}, "C": {"energy, eV": 0.41, "form": "The guest lies off the sites, 0.72 Å from the nearest. Empty sites: Nb (0.7 Å from the guest), Nb (2.4 Å from the guest)."}, "D": {"energy, eV": 0.66, "form": "The guest is on a site of Nb, 0.4 Å from its centre. Empty site: Nb (3.2 Å from the guest)."}, "E": {"energy, eV": 0.6, "form": "The guest is on a site of Nb, 0.37 Å from its centre. Empty site: Nb (4.2 Å from the guest)."}, "F": {"energy, eV": 0.57, "form": "The guest is on a site of Nb, 0.43 Å from its centre. Empty site: Nb (2.9 Å from the guest)."}, "G": {"energy, eV": 0.48, "form": "The guest is on a site of Nb, 0.46 Å from its centre. Empty site: Nb (2.8 Å from the guest)."}}, "hops": [{"from": "B", "to": "C", "in which": "the guest moves 0.94 Å", "top, eV": 0.43}, {"from": "C", "to": "D", "in which": "an atom of Nb moves 2.87 Å", "top, eV": 2.87}, {"from": "D", "to": "E", "in which": "an atom of Nb moves 2.93 Å", "top, eV": 3.22}, {"from": "E", "to": "D", "in which": "an atom of Nb moves 2.93 Å", "top, eV": 3.22}, {"from": "D", "to": "F", "in which": "an atom of Nb moves 3.01 Å", "top, eV": 3.47}, {"from": "F", "to": "G", "in which": "an atom of Nb moves 2.91 Å", "top, eV": 3.5}, {"from": "G", "to": "F", "in which": "the guest moves 2.58 Å", "top, eV": 0.8}, {"from": "F", "to": "D", "in which": "an atom of Nb moves 3.01 Å", "top, eV": 3.47}, {"from": "D", "to": "C", "in which": "an atom of Nb moves 2.87 Å", "top, eV": 2.87}, {"from": "C", "to": "B", "in which": "the guest moves 0.94 Å", "top, eV": 0.43}]}, "run_times": ["r²SCAN relaxation of the perfect supercell, in our DFT code (108 atoms): 61 s on 16 vCPUs (AMD EPYC).", "r²SCAN single points at the full cutoff, on the fine mesh with a search for lower electronic states, and on the coarse mesh, in our DFT code, 11 runs (107 to 108 atoms): 606 to 1,867 s each on 16 vCPUs (AMD EPYC, AMD EPYC 9755, Intel Xeon).", "single points in PBEsol, RPBE, optB86b-vdW, in our DFT code, 4 runs (107 to 108 atoms): 134 to 1,237 s each on 8 vCPUs (AMD EPYC, Intel Xeon).", "relaxations of a reference crystal or molecule in each functional, in our DFT code, 8 runs (1 to 9 atoms): 7 to 87 s each on 8 vCPUs (AMD EPYC, Intel Xeon).", "a search for forms and paths with the learned potential PET-OMat-S 1.0, which only proposes structures (107 atoms): 603 s on 8 vCPUs (Intel Xeon).", "a stretch of the search for the lowest path, which is many r²SCAN relaxations and elastic bands, in our DFT code, 5 runs (107 atoms): 1,933 to 3,138 s each on 16 vCPUs (AMD EPYC, Intel Xeon).", "a search for single sites' forms with the learned potential PET-OMat-S 1.0, which only proposes structures, 2 runs (107 to 108 atoms): 99 to 229 s each on 4 vCPUs (AMD EPYC, Intel Xeon).", "r²SCAN relaxations of one site, in our DFT code, 2 runs (107 to 108 atoms): 285 to 442 s each on 8 vCPUs (AMD EPYC, Intel Xeon)."]}